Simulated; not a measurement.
{"formula": "CdSc2Se4", "space_group": "Fd-3m", "property": "point defect", "of": {"defect": "Zr on Sc's site"}, "method": {"name": "DD-RSH-CAM supercell at one k-point, with the atoms held where r²SCAN+rVV10 left them after a search in PBEsol, and corrected for its size", "program": "VASP 6.6.1, with our DFT code for the band gap and the permittivities, and pydefect 0.10.1 for the correction", "known_error": "Seventeen donors' levels were 0.19 eV from measured ones on average, but the six deeper than 0.1 eV were 0.4 off and the worst 1.7."}, "notes": ["Charges from +1 to −1 were calculated, in a supercell of 56 atoms whose images lie 11.2 Å apart. There, at one mean-value k-point, away from Γ, VASP relaxed nine defect structures with PBEsol, and then, with r²SCAN+rVV10, the best at each charge that the defect held. A relaxation stops, often at its first step in the second functional, once it is predicted to gain under 4 meV more in the first or 8 meV in the second, and that gain is counted. One that runs out of steps may have up to 50 meV left. The size correction (after Kumagai and Oba) uses a static permittivity of 15.5.", "Only the nearest neighbours are listed, so longer bonds may be left out.", "A shallow level's depth isn't the hybrid's own, since the model takes its mass and permittivity from the study in r²SCAN."], "caution": "Some of these results are doubtful; see the notes after them.", "structure": {"origin_choice": 2, "cell": {"a": 11.229}, "sites": [["Cd", "8a", 0.125, 0.125, 0.125], ["Sc", "16d", 0.5, 0.5, 0.5], ["Se", "32e", 0.2596, 0.2596, 0.2596]], "relaxed_in": "r²SCAN+rVV10", "starting_structure": "a calculated one from the Materials Project"}, "values": {"host_band_gap_eV": 1.7, "stable_charges": [1, 0], "transition_levels": [{"charges": "+1/0", "above_valence_band_eV": 1.69, "below_conduction_band_eV": 0.01, "kind": "shallow donor"}]}, "ground_state": {"method": "r²SCAN+rVV10", "program": "our DFT code", "energy_above_hull_meV_per_atom": 0, "magnetic_order": "none"}, "notes_on_the_results": {"notes": ["VASP then ran DD-RSH-CAM on two of the defect's structures and on the perfect cell, with the atoms held. Those are the states that were stable in r²SCAN or might become so, with any other spin that lay lowest in PBEsol but that neither of the two could hold, and the hybrid hasn't tested any other charge. The valence-band top is the perfect cell's highest level, moved by r²SCAN's step from its k-point to the true top, and the gap of 1.7 eV is DD-RSH-CAM's by our DFT code. DD-RSH-CAM's share of exact exchange falls from 100% at short range to 13% at long range, which is the inverse of the crystal's electronic permittivity, and is half way between at 0.4 Å.", "As the Fermi level rises through the gap, the defect's charge goes from +1 to 0. (+1/0) is shallow: no deeper state of its electron was found, and a hydrogen-like model with a calculated band mass of 0.25 free-electron masses binds it by roughly 0.014 eV. No negative state was found to be stable in the gap.", "Counting from the valence-band top, the study from r²SCAN+rVV10's energies, in HSE06's gap of 1.4 eV, has (+1/0) shallow, about 0.014 eV from the conduction-band bottom by a hydrogen-like model.", "At a charge of +1, it has 6 Se at 2.68 to 2.70 Å, where Sc had 6 Se at 2.70 Å.", "Where Zr has a partly filled d or f shell, its levels are less sure, since its structures and spins come from semilocal functionals, and a hybrid too can misplace such a shell. At a charge of −1 the extra electrons spread widely from each of the search's usual starting structures that settled in PBEsol, whose conduction band lies too low. So three distorted starting structures were relaxed again at a k-point where that band lies 0.71 eV higher. None gave a settled structure with those electrons localised in the gap. A DX centre isn't ruled out.", "The remaining notes are on the crystal's structure and ground state.", "At its size, the gap in r²SCAN+rVV10 is typically 20 to 40% too narrow, by our tests, and can be under half the real one."]}, "run_times": {"this_property": ["Our DFT code, r²SCAN DFPT permittivity and Born charges with their ground state (14 atoms, 4×4×4 k-mesh, 6×6×6 k-mesh for the density and further k-points of its own for the field's response): 36 s on 16 vCPUs (AMD EPYC).", "Our DFT code, RPA@r²SCAN dielectric matrix at one q-point with its ground state (14 atoms, 1 k-point, 1,477 empty bands, 150 eV screening cutoff): 37 s on 16 vCPUs (Intel Xeon).", "Our DFT code, DD-RSH-CAM single point (14 atoms, 4×4×4 k-mesh): 1.7 min on 16 vCPUs (Intel Xeon).", "Our DFT code, r²SCAN single point, 2 runs (14 atoms): 6 s (3×3×3 k-mesh) and 10 s (5×5×5 k-mesh) on 4 vCPUs (AMD EPYC).", "Our DFT code, r²SCAN single point with band energies, 2 runs (14 atoms, 4×4×4 k-mesh): 10 s (bands at 2 k-points) and 20 s (bands at 32 k-points) on 4 vCPUs (AMD EPYC).", "Our DFT code, HSE06 single point (14 atoms, 4×4×4 k-mesh): 33 s on 16 vCPUs (AMD EPYC 9R45).", "Our DFT code, r²SCAN single point with band energies (14 atoms, 4×4×4 k-mesh, bands at 4 k-points): 5 s on 4 vCPUs (AMD EPYC 9R45).", "Our DFT code, r²SCAN DFPT Γ-point phonons, permittivity and Born charges with their ground state (14 atoms, 4×4×4 k-mesh, 6×6×6 k-mesh for the density and further k-points of its own for the field's response): 2.4 min on 4 vCPUs (Intel Xeon 6975P-C).", "pydefect, finite-size charge corrections, 9 runs: 2 to 3 s each on 4 vCPUs, summing to 19 s.", "Its runs, timed or not, include those on the perfect crystal, and the semilocal search for the defect's structures."]}}